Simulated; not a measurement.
{"defect": "Sn in place of In", "passivant": "H", "place": "3.1 Å into the amorphous In₃GaZn₂O₈ from interface 1, amorphous In₃GaZn₂O₈ under amorphous HfO₂", "stack": "amorphous HfO₂ on amorphous In₃GaZn₂O₈", "series": ["H beside an impurity on one In site of amorphous In₃GaZn₂O₈ (at In5) in a stack of amorphous HfO₂ on amorphous In₃GaZn₂O₈, by the impurity", "H beside Sn on the In site of amorphous In₃GaZn₂O₈ in a stack of amorphous HfO₂ on amorphous In₃GaZn₂O₈, by its depth at interface 1, amorphous In₃GaZn₂O₈ under amorphous HfO₂"], "model": "The clean cell has 260 atoms and is 11.0 × 11.0 Å in the plane. It repeats 14 Å of amorphous In₃GaZn₂O₈ and 12 Å of amorphous HfO₂, with no vacuum. The periodic stack has 14 Å of amorphous In₃GaZn₂O₈ and 12 Å of amorphous HfO₂, with two abrupt interfaces and no hydrogen. Both glasses were melted and quenched together, with walls to keep their cations from mixing, on the learned potential NEP89, and then annealed on the learned potential PET-MAD, while a restraint kept the layers from polarising along the normal. This one was chosen from 8 that r²SCAN relaxed, by their energies, gaps, built-in fields and odd coordinations. It was quenched as InGaZnO₄, and In then replaced half of the Ga, evenly in depth and on the sites with more neighbours. r²SCAN aged it by keeping whichever of 812 local disturbances lowered it, and relaxed its atoms and its period at a fixed area. The glass rearranged on that replacement, with atoms moving by up to 2.3 Å, so a site may have other neighbours than in the InGaZnO₄ stack. The disorder of so small a cell leaves a built-in field of about 0.4 V/nm in the amorphous In₃GaZn₂O₈, in r²SCAN. It is one model of many possible local structures.", "method": "Plane-wave PAW DFT in our DFT code, with waves that fade out about a cutoff of 510 eV and end at 561, the one k-point (¼, ¼, ¼) and 0.01 eV of Gaussian smearing. The meta-GGA r²SCAN and the screened hybrid HSE06 each relaxed all the atoms, at a fixed lattice. The learned potential PET-MAD, which knows no charge, relaxed 46 starts of the bare defect and 128 with the passivant, and proposed their forms. Rough neutral single points, and then the relaxed states' orbitals, suggested which charges could be stable with the Fermi level between about -0.3 and 2.5 eV on HSE06's scale below. No charge past ±4 was tried, nor past ±2 in a cell that differs from the clean one only by an O atom or an added H. r²SCAN relaxed the likeliest forms, and any that were built by rule, with the charge +1 or 0 when bare and +2 or 0 with the passivant. In each charge that the bare defect or the passivated one held, it also relaxed any new form among the lowest two that another learned potential found from those forms and 32 or more distortions. For the bare and the passivated defect that search had two rounds, whose starts and forms are counted together, repeats included. The second had more and other distortions, and handed up to twice as many forms to r²SCAN. HSE06 relaxed the lowest of them, and further starts. Each charge's lowest state was then solved again with a free spin and a search for lower electronic states. A charge counts only if it stays at the defect, and its periodic images are removed by this study's own solution of Komsa and Pasquarello's model for layered dielectrics. The single points are only of the charges that HSE06 holds. So small a cell can't show a shallow level. A layer's band edges are calculated apart, in the same functional on a k-mesh, and lined up by the potential at its inner atoms. They are the bulk material's, and lack a thin layer's confinement, though a monolayer's are those of the lone sheet. A crystal's have r²SCAN's shift from spin–orbit coupling, which nothing else has, and a glass's lie in the tails of its bands. No energy has vibrations or temperature.", "known_errors": "Against 10 measured activation energies of H₂'s reaction with dangling bonds and of the H's loss, with zero-point terms, HSE06 was 0.35 eV off on average (16% of their size). That missed our marks, but beat predicting no change between like cases. The others' mean misses were: HISS 0.36 eV (17%), r²SCAN 0.39 eV (18%). At the Si and Ge of a channel, its barriers counted from H₂ in the gas were on average 0.33 eV too low (21%), and its energies to free an H atom 0.48 eV too high (18%). Some of the measured barriers count from H₂ dissolved in the oxide, which could move that first error by 0.1 eV (6%) either way. Those are all in Si, SiGe, SiC or SiO₂, and no other material's, passivant's or step's energy was checked. r²SCAN's anharmonic X–H stretches were on average 2.6% from 12 measured ones, some of them on free surfaces. That failed our check, as it did no better between like cases than predicting no change. Against 10 measured levels of dangling bonds at Si and SiC under SiO₂, HSE06 was 0.58 eV off on average (28% of the gap). That failed our check, as it did no better between like cases than predicting no change. On Si its +1/0 levels were on average 0.31 eV too low (28%), and its 0/−1 levels 0.13 eV too high (12%). On SiC those of a C adatom over a second-layer C, which may not be the measured centre, were 2.01 eV too high (62%). Against 46 measured levels of main-group defects in bulk crystals, placed in the middle of such stacks' channels, HSE06 gave a value for 43, and was 0.13 eV off on average (7% of the gap). That missed our marks, but beat predicting no change between like cases. Against 24 measured levels of transition metals placed likewise, HSE06 was 0.18 eV off on average (13% of the gap). That passed our check. Against 9 measured levels in insulators, which are less surely assigned, HSE06 gave a value for 7, and was 0.54 eV off on average (8% of the insulator's calculated gap), mostly too low. That missed our marks, but beat predicting no change between like cases. Against 36 measured valence offsets at insulators, HSE06 was 0.73 eV off on average (36% of their size), mostly too low. That missed our marks, but beat predicting no change between like cases. HSE06's isotropic hyperfine couplings were a median of 22% from 9 measured ones. That missed our marks, but beat predicting no change between like cases. A 4×4 k-mesh moved r²SCAN's formation energies of seven defects by up to 0.03 eV (about 1%) in a stack on Si that is 12 Å wide, and a Si vacancy's by 0.18 eV (about 5%) in one of 11 Å. The search for forms had one round unless the method says two, and it can miss a lower one, above all in a glass. After one round, a harder search put some charge over 0.1 eV lower in r²SCAN in 18 of 70 random defects, by 0.55 eV on average (19% of those formation energies) and up to 1.3. After two, a third round did so in 8 of 50 others, by 0.47 eV on average (23% of those formation energies) and up to 1.0. A state with fewer than two unpaired electrons had our DFT code's light search for lower electronic states, and its standard one lowered none of 180 such states. In 139 defects, VASP's r²SCAN levels on the same structures differed by 0.02 eV on average (0.8% of the first layer's HSE06 gap). In 73 cases drawn at random, a wider search from another seed found a passivated form over 0.1 eV lower in r²SCAN for 21, by up to 3.44 eV (74% of its binding energy). In 69 cases, VASP's r²SCAN binding energy on the same structures differed by 0.03 eV on average (0.5%).", "notes": ["The lone interstitial: In HSE06's charge +1 it brings the new bonds Zn49–O99 and O123–H261. In charge −1 the atoms ended in different forms in HSE06 and r²SCAN, so part of their difference is one of structure.", "Bare: None of the other charges that were tried gave HSE06 a deep level in that range. This cell can't show a shallow level.", "With the passivant: Other charges were tried only in r²SCAN, which gave none that HSE06 took up. This cell can't show a shallow level.", "With the passivant: In charge +2 it lies 4.4 Å into the amorphous In₃GaZn₂O₈ from interface 1, amorphous In₃GaZn₂O₈ under amorphous HfO₂."], "conventions": "Edges, levels and orbitals count from each functional's own valence edge of amorphous In₃GaZn₂O₈, where that layer comes nearest to the bare defect, though a lone interstitial inside that layer counts from the edge at its own place. A built-in field makes that edge vary with depth, which moves any energy that changes the charge. A binding energy is what it takes to remove the passivant, and a reaction energy is negative where passivation gives energy off. An energy at an edge or at mid-gap has the Fermi level there in amorphous In₃GaZn₂O₈, and each defect in its lowest held charge. Atoms keep their numbers in the clean stack, added ones follow those, and z runs across the layers. Each near atom is at its periodic image nearest the defect, so a bond may cross the cell's edge. An IAO charge is an atom's charge in our DFT code's intrinsic atomic orbitals.", "band_edges_eV": {"HSE06": {"amorphous In₃GaZn₂O₈": {"valence": 0.0, "conduction": 2.26}, "amorphous HfO₂": {"valence": -0.29, "conduction": 5.26}}, "HISS": {"amorphous In₃GaZn₂O₈": {"valence": 0.0, "conduction": 3.19}, "amorphous HfO₂": {"valence": -0.33, "conduction": 6.02}}, "TASK": {"amorphous In₃GaZn₂O₈": {"valence": 0.0, "conduction": 2.07}, "amorphous HfO₂": {"valence": -0.46, "conduction": 4.86}}, "r²SCAN": {"amorphous In₃GaZn₂O₈": {"valence": 0.0, "conduction": 1.18}, "amorphous HfO₂": {"valence": -0.39, "conduction": 4.06}}}, "binding_energy_eV": {"against a free H atom": {"at the valence edge": {"HSE06": 4.8, "HISS": 5.35, "r²SCAN": 3.94}, "at mid-gap": {"HSE06": 3.67, "HISS": 3.75, "r²SCAN": 3.35}, "at the conduction edge": {"HSE06": 2.53, "HISS": 2.16, "r²SCAN": 2.76}}, "against interstitial H, as found at one place 6.3 Å into the amorphous In₃GaZn₂O₈": {"at the valence edge, where HSE06 gives that the charge +1": {"r²SCAN": -0.2}, "at mid-gap, where HSE06 gives that the charge +1": {"r²SCAN": -0.2}, "at the conduction edge, where HSE06 gives that the charge +1": {"r²SCAN": -0.2}}}, "reaction_energy_at_mid-gap_eV": {"exchanging atoms with H₂ molecules": {"HSE06": -1.4, "HISS": -1.49, "r²SCAN": -1.01}}, "effect on the gap of amorphous In₃GaZn₂O₈": {"bare, it has the charge +1 across the gap, as a fixed charge or an ionised donor; with the passivant, it has the charge +2 across the gap, as a fixed charge or an ionised donor": ["HSE06", "HISS", "r²SCAN"]}, "lowest_held_charges_as_the_Fermi_level_rises_through_that_gap": {"bare": {"HSE06": ["+1"], "HISS": ["+1"], "TASK": ["+1"], "r²SCAN": ["+1"]}, "passivated": {"HSE06": ["+2"], "HISS": ["+2"], "r²SCAN": ["+2"]}}, "charge_transition_levels_eV": {"bare": "No deep level was found.", "passivated": "No deep level was found."}, "agreement_of_the_functionals": {"spread_of_the_binding_energy_at_mid-gap": "0.40 eV, or 11% of HSE06's binding energy", "all_give_the_reaction_with_the_elements_one_sign": true, "all_give_one_effect_on_the_gap": true}, "bare_at_mid-gap_in_HSE06": [{"charge": "+1", "net_spin_moment_mu_B": 0, "atoms": [{"atom": "Sn261", "bonds_angstrom": {"O250": 1.973, "O249": 2.061, "O105": 2.066, "O218": 2.138, "O191": 2.163, "O195": 2.178}, "iao_charge": 1.71}, {"atom": "Ga20", "bonds_angstrom": {"O197": 1.901, "O83": 1.918, "O82": 1.963, "O112": 1.989, "O227": 2.021}, "iao_charge": 1.05, "iao_charge_in_the_clean_stack": 1.03}, {"atom": "O218", "bonds_angstrom": {"In15": 2.128, "Sn261": 2.138, "Zn42": 2.14, "In9": 2.366}, "bond_angles_degrees": [91.9, 92.3, 93.6, 94.3, 116.0, 149.4], "iao_charge": -0.93, "iao_charge_in_the_clean_stack": -0.91}], "new_bonds_angstrom": {"O105–Sn261": 2.07, "O191–Sn261": 2.16, "O195–Sn261": 2.18, "O218–Sn261": 2.14, "O249–Sn261": 2.06, "O250–Sn261": 1.97}, "broken_bonds_angstrom": {"Ga20–O218": 2.65}, "largest_move_of_a_host_atom_angstrom": {"within 5 Å": 0.43, "beyond": 0.11}, "included_correction_for_periodic_images_eV": 0.06}], "passivated_in_HSE06": [{"charge": "+2", "net_spin_moment_mu_B": 0, "atoms": [{"atom": "Sn261", "bonds_angstrom": {"O250": 1.986, "O105": 2.059, "O249": 2.084, "O195": 2.127, "O191": 2.127, "O218": 2.128}, "iao_charge": 1.7}, {"atom": "H262", "bonds_angstrom": {"O260": 0.976}, "iao_charge": 0.38}, {"atom": "Ga20", "bonds_angstrom": {"O197": 1.889, "O83": 1.934, "O82": 1.95, "O112": 1.984, "O227": 2.034}, "iao_charge": 1.05, "iao_charge_in_the_clean_stack": 1.03}, {"atom": "O218", "bonds_angstrom": {"Zn42": 2.055, "Sn261": 2.128, "In15": 2.231, "In9": 2.318}, "bond_angles_degrees": [88.0, 95.6, 98.1, 105.9, 112.7, 140.1], "iao_charge": -0.94, "iao_charge_in_the_clean_stack": -0.91}, {"atom": "Zn42", "bonds_angstrom": {"O235": 1.921, "O249": 2.04, "O112": 2.051, "O218": 2.055}, "bond_angles_degrees": [77.5, 86.8, 92.3, 109.0, 132.0, 171.7], "iao_charge": 1.52, "iao_charge_in_the_clean_stack": 1.53}, {"atom": "O260", "bonds_angstrom": {"H262": 0.976, "Ga16": 1.934, "In9": 2.24}, "bond_angles_degrees": [108.3, 108.5, 118.0], "iao_charge": -0.79, "iao_charge_in_the_clean_stack": -0.95}], "new_bonds_angstrom": {"Zn49–O99": 2.25, "O105–Sn261": 2.06, "O191–Sn261": 2.13, "O195–Sn261": 2.13, "O218–Sn261": 2.13, "O249–Sn261": 2.08, "O250–Sn261": 1.99, "O260–H262": 0.98}, "broken_bonds_angstrom": {"Ga20–O218": 2.69, "Zn42–O260": 2.51}, "largest_move_of_a_host_atom_angstrom": {"within 5 Å": 0.51, "beyond": 0.42}, "included_correction_for_periodic_images_eV": 0.22, "near_atoms_angstrom": {"Sn261": [-0.12, -0.25, 1.37], "H262": [0.12, 0.25, -1.37], "O105": [1.28, -0.71, -0.06], "O260": [-0.67, 0.71, -1.7], "O249": [-1.08, -1.85, 0.44], "O218": [-2.0, 0.53, 0.75], "O250": [-0.09, 1.69, 1.8], "Zn42": [-2.4, -0.83, -0.74], "In9": [-1.13, 2.4, -0.31], "O191": [1.53, -0.67, 2.65], "O121": [1.17, 2.96, -0.25], "Zn47": [2.64, -1.35, -1.71], "O195": [-1.16, -0.82, 3.14], "Ga16": [-0.4, 1.13, -3.57], "In15": [-2.47, 0.9, 2.9], "In2": [-1.78, -2.72, 2.3], "O235": [-2.77, -1.87, -2.31], "O83": [-3.29, 2.28, -0.96], "O123": [0.05, -0.5, -4.23], "Ga11": [1.14, -2.32, 3.46], "O112": [-4.38, -0.34, -0.49], "O122": [0.93, 2.39, -3.62], "Ga20": [-4.49, 1.46], "O82": [-3.92, 2.16, 2.05], "O227": [5.3, 0.28, 1.45], "O197": [5.18, 2.69, -0.21]}}], "hydrogen's_vibrations_in_r²SCAN": {"charge": "+2", "stretches_with_only_that_bond's_atoms_moving_per_cm": [{"bond": "O260–H262", "length_angstrom": 0.981, "with_H": {"harmonic": 3447, "anharmonic_fundamental": 3192}, "with_D": {"harmonic": 2509, "anharmonic_fundamental": 2375}}], "harmonic_modes_of_its_H_with_all_other_atoms_held_per_cm": [767, 1036, 3342], "their_zero_point_energy_eV": {"H": 0.319, "D": 0.226}}, "higher_forms_with_the_passivant": {"charge +2": {"HSE06": [{"eV_higher": 0.14, "net_spin_moment_mu_B": 0, "new_bonds_angstrom": {"O105–Sn261": 2.05, "O132–H262": 0.99, "O191–Sn261": 2.16, "O195–Sn261": 2.14, "O218–Sn261": 2.08, "O249–Sn261": 2.11, "O250–Sn261": 2.02}, "broken_bonds_angstrom": {"In9–O250": 2.98, "Ga20–O218": 2.78, "Zn48–O132": 2.8}}], "r²SCAN": [{"eV_higher": 0.12, "net_spin_moment_mu_B": 0, "new_bonds_angstrom": {"O105–Sn261": 2.06, "O132–H262": 1.0, "O191–Sn261": 2.17, "O195–Sn261": 2.17, "O218–Sn261": 2.08, "O249–Sn261": 2.12, "O250–Sn261": 2.04}, "broken_bonds_angstrom": {"In9–O250": 3.02, "Ga20–O218": 2.74, "Zn48–O132": 2.83}}, {"eV_higher": 0.24, "net_spin_moment_mu_B": 0, "new_bonds_angstrom": {"Zn47–O119": 2.27, "O105–Sn261": 2.11, "O105–H262": 1.0, "O191–Sn261": 2.12, "O195–Sn261": 2.13, "O218–Sn261": 2.11, "O249–Sn261": 2.07, "O250–Sn261": 1.98}, "broken_bonds_angstrom": {"In3–O105": 2.7, "Ga20–O218": 2.57, "Zn45–O188": 2.62, "Zn47–O105": 2.5}}, {"eV_higher": 0.28, "net_spin_moment_mu_B": 0, "new_bonds_angstrom": {"In15–O109": 2.14, "In21–O251": 2.49, "In33–O82": 2.46, "O105–H262": 0.98, "Hf144–O195": 2.5, "O182–Sn261": 2.3, "O191–Sn261": 2.18, "O195–Sn261": 2.04, "O218–Sn261": 2.01, "O249–Sn261": 2.13, "O250–Sn261": 1.93}, "broken_bonds_angstrom": {"In15–O195": 3.17, "Zn42–O218": 3.06, "O109–Hf147": 2.9, "O129–Hf159": 3.18, "Hf170–O229": 2.95, "Hf171–O182": 3.51}}, {"eV_higher": 0.74, "net_spin_moment_mu_B": 0, "new_bonds_angstrom": {"Ga11–O195": 2.18, "O78–H262": 0.99, "O105–Sn261": 2.04, "O191–Sn261": 2.21, "O195–Sn261": 2.18, "O218–Sn261": 2.12, "O249–Sn261": 2.08, "O250–Sn261": 2.0}, "broken_bonds_angstrom": {"Ga20–O218": 2.68}}, {"eV_higher": 0.88, "net_spin_moment_mu_B": 0, "new_bonds_angstrom": {"In26–O85": 2.48, "Zn47–O119": 2.19, "O105–Sn261": 2.07, "O105–H262": 0.99, "O191–Sn261": 2.14, "O195–Sn261": 2.14, "O218–Sn261": 2.09, "O249–Sn261": 2.08, "O250–Sn261": 2.0}, "broken_bonds_angstrom": {"In3–O105": 3.22, "In9–O250": 2.78, "Ga20–O218": 2.78, "In26–O211": 2.88, "Zn45–O188": 3.15, "Zn47–O105": 2.71}}]}}, "run_times": ["r²SCAN relaxation in our DFT code, 50 runs (260 to 261 atoms): 127 to 913 s each on 16 vCPUs (AMD EPYC, Intel Xeon).", "search of the defect's forms with the learned potential PET-MAD, 6 runs (260 to 261 atoms): 223 to 473 s each on 16 vCPUs (AMD EPYC, Intel Xeon).", "r²SCAN single point with a search for lower states in our DFT code, 6 runs (260 to 261 atoms): 202 to 268 s each on 32 vCPUs (AMD EPYC, Intel Xeon).", "r²SCAN rough single points on the proposed forms in our DFT code, 17 runs (260 to 261 atoms): 95 to 265 s each on 16 vCPUs (AMD EPYC).", "relaxations with a learned potential, and not DFT, 11 runs (260 to 261 atoms): 9 to 17 s each on one shared H100.", "HSE06 relaxation in our DFT code, 9 runs (260 to 261 atoms): 23 to 49 s each on one H200.", "HSE06 single point with a search for lower states in our DFT code (260 atoms): 1,199 s on 32 vCPUs (AMD EPYC).", "HSE06 single point with a search for lower states in our DFT code, 3 runs (260 to 261 atoms): 56 to 76 s each on one H200.", "HISS single point with a search for lower states in our DFT code, 2 runs (260 to 261 atoms): 90 to 103 s each on one H200.", "HISS single point with a search for lower states in our DFT code (260 atoms): 1,479 s on 32 vCPUs (AMD EPYC).", "TASK single point with a search for lower states in our DFT code, 2 runs (260 atoms): 177 to 304 s each on 32 vCPUs (AMD EPYC).", "r²SCAN relaxation in our DFT code, 4 runs (261 atoms): 27 to 34 s each on one H100.", "HSE06 relaxation in our DFT code, 2 runs (261 atoms): 25 to 29 s each on one H100.", "HSE06 single point with a search for lower states in our DFT code, 2 runs (261 atoms): 64 to 71 s each on one H100.", "r²SCAN displacements of hydrogen in our DFT code (261 atoms): 915 s on 16 vCPUs (AMD EPYC)."]}